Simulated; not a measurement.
{"formula": "Al2GeO4F2", "space_group": "Pnma", "property": "point defect", "of": {"defect": "N on O's site", "site": ["O", "4c", 0.2462, 0.25, 0.9563]}, "method": {"name": "r²SCAN supercell at one k-point, searched from several starting structures in PBEsol, corrected for its size, and set against HSE06's band edges", "program": "VASP 6.6.1, with our DFT code for the band edges and the permittivity, and pydefect 0.10.1 for the correction", "known_error": "Twenty-four acceptors' levels were 0.26 eV from measured ones on average, and mostly too deep; formation energies were 0.5 eV off for Schottky and Frenkel pairs, nearly all in halides, and a like calculation of neutral oxygen vacancies was 0.8 eV off."}, "notes": ["The remaining notes are on the crystal's structure and ground state.", "The gap in r²SCAN is typically 20 to 30% too narrow, by our tests."], "caution": "Some of these results are doubtful; see the notes after them.", "structure": {"cell": {"a": 8.988, "b": 8.529, "c": 4.758}, "sites": [["Al", "8d", 0.131, 0.082, 0.093], ["Ge", "4c", 0.4399, 0.25, 0.9003], ["O", "4c", 0.0345, 0.25, 0.2786], ["O", "4c", 0.2462, 0.25, 0.9563], ["O", "8d", 0.0088, 0.5838, 0.2063], ["F", "8d", 0.249, 0.5534, 0.8959]], "relaxed_in": "r²SCAN", "starting_structure": "a measured one from the Crystallography Open Database"}, "values": {"host_band_gap_eV": 6.47, "stable_charges": [0, -1], "further_charges_may_be_stable": true, "transition_levels": [{"charges": "0/-1", "above_valence_band_eV": 3.36, "below_conduction_band_eV": 3.11}], "formation_energy_with_fermi_level_at_valence_band_top_eV": {"0": 2.87, "-1": 6.23}, "formation_energy_with_fermi_level_in_mid_gap_eV": 2.87, "growth_for_these_energies": {"favours_the_defect": "most", "chemical_potentials_from_elements_at_0_K_eV": {"N": -1.03, "O": -3.0}, "in_equilibrium_with": ["elemental Ge", "N₂ gas at 1000 K and 1 bar", "solid AlF₃ from the Materials Project", "solid Al₂O₃ from the Materials Project"]}, "unpaired_electrons": {"0": 1, "-1": 0}, "capture_of_a_carrier": {"charge_before": -1, "captures": "hole", "zero_phonon_line_eV": 3.36, "relaxation_energy_eV": 1.34, "mean_phonon_energy_meV": 74, "huang_rhys_factor": 18.2, "classical_barrier_to_nonradiative_capture_eV": 0.76, "emission_peak_if_radiative_eV": 2.02, "emission_width_at_300_K_eV": 0.79}}, "ground_state": {"method": "r²SCAN", "program": "our DFT code", "energy_above_hull_meV_per_atom": 0, "magnetic_order": "none"}, "notes_on_the_results": {"notes": ["Charges from +1 to −1 were calculated, in a supercell of 72 atoms whose images lie 9.5 Å apart. There, at one mean-value k-point, away from Γ, VASP relaxed ten defect structures with PBEsol, and then, with r²SCAN, the best at each charge that the defect held. A relaxation stops, often at its first step in the second functional, once it is predicted to gain under 4 meV more in the first or 8 meV in the second, and that gain is counted. One that runs out of steps may have up to 50 meV left. The size correction (after Kumagai and Oba) uses a static permittivity of 6.6 to 7.0 by axis. Of three sites it is on the one that is lowest at a charge of −1, by 0.11 and 0.16 eV in PBEsol. Its other charges were started only there, and on another site its levels may differ.", "Aligned by the mean electrostatic potential, HSE06's valence-band top lies 0.92 eV below r²SCAN's, and its conduction-band bottom 0.30 eV above r²SCAN's, whose gap is 5.25 eV with the supercell's settings. Unless it is said below, a deep level stays put while those edges move, so its depth changes by that edge's shift.", "At a charge of −1, it has 1 Ge at 1.74 Å and 2 Al at 1.84 Å, where O had 1 Ge at 1.76 Å and 2 Al at 1.88 Å. At a charge of 0, with one unpaired electron and 83% of the atoms' spin on one N, it has 1 Ge at 1.81 Å and 2 Al at 1.91 Å, where O had 1 Ge at 1.76 Å and 2 Al at 1.88 Å. At a charge of +1, it has 1 Ge at 1.84 Å and 2 Al at 1.94 Å, where O had 1 Ge at 1.76 Å and 2 Al at 1.88 Å.", "At a charge of −1 the defect can capture a hole from the valence-band top, which frees 3.36 eV. The atoms then move, by 1.7 amu^½ Å in mass-weighted distance, and give 1.34 eV to phonons, so the emission peaks at 2.02 eV. Of that relaxation, 0.48 eV is the correction for the cell's size, mostly for the ions' polarisation beyond it. The motion and its forces are only those within the cell. By the forces that set off that motion, the phonons' mean energy is 74 meV, and so the Huang–Rhys factor is 18. That makes the band 0.74 eV wide at half its height in the cold, and 0.79 eV at 300 K. The two states' parabolas cross 0.76 eV up, which is the classical barrier to capture without light. Any error in HSE06's gap passes into these energies. Stiff modes rule the phonons' mean energy, so the Huang–Rhys factor is a lower bound. The hole is taken from its band's edge, though by this method it first traps itself in this crystal, by 0.92 eV, which would lower the zero-phonon line by as much. In our tests in GaN, this method's emission peaks were 0.15 to 0.9 eV too low.", "At a charge of +1, but for the move of the valence-band top to HSE06's, holes are bound hardly more deeply than in the perfect crystal, if at all, and may lie on the host. So that charge isn't counted. Whether a charge more positive than 0 is stable isn't known, since that turns on an energy that this method can't give.", "These numbers aren't settled, and are only for information. With the Fermi level at the valence-band top, the formation energy came out at 2.79 eV at a charge of +1. Counted from the valence-band top, the runs put the level (+1/0) at 0.08 eV.", "F₂, N₂ and O₂ are taken as no richer than at 1000 K and 1 bar, and all else is at 0 K. With the Fermi level less than 0.24 eV below the conduction-band bottom its energy is below zero, so it would form until it had pushed the Fermi level back.", "Only the nearest neighbours are listed, so longer bonds may be left out. HSE06 often makes so wide a gap too narrow, by a few tenths of an eV or, in the widest, by over 2 eV, so levels may lie further from one edge or both than is given, and one just inside the true gap may be missed. The edges' error also passes into the formation energies of charged states, and of those with a shallow or localised carrier."]}, "run_times": {"this_property": ["Our DFT code, r²SCAN single point (36 atoms, 24 k-points): 13 s on 4 vCPUs (AMD EPYC).", "Our DFT code, HSE06 single point (36 atoms, 16 k-points): 64 s on 16 vCPUs (AMD EPYC).", "Our DFT code, r²SCAN single point with band energies (36 atoms, 54 k-points, bands at 4 k-points): 11 s on 16 vCPUs (AMD EPYC).", "Our DFT code, r²SCAN DFPT Γ-point phonons, permittivity and Born charges with their ground state (36 atoms, 24 k-points, further k-points of its own for the field's response): 81 s on 16 vCPUs (AMD EPYC).", "pydefect, finite-size charge corrections, 11 runs: 2 s each on 4 vCPUs (AMD EPYC), summing to 22 s.", "Its runs, timed or not, include those on the perfect crystal, and any on an element, but not those behind its hull of competing phases."]}}